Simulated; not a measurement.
{"formula": "Ca3Ni2Rh2As4", "space_group": "P-3m1", "property": "electric field gradients and quadrupole couplings", "method": {"name": "r²SCAN", "program": "dft", "known_error": "In our tests on 74 crystals, 83 quadrupole couplings of various elements lay typically 10% from the measured ones, and within 25% four times in five, though small ones can be far off."}, "caution": "Some of these results are doubtful; see the notes after them.", "values": {"sites": null}, "structure": {"cell": {"a": 4.012, "c": 15.254}, "sites": [["Ca", "1a", 0, 0, 0], ["Ca", "2c", 0, 0, 0.2697], ["Ni", "2d", "1/3", "2/3", 0.1392], ["Rh", "2d", "1/3", "2/3", 0.559], ["As", "2d", "1/3", "2/3", 0.3989], ["As", "2d", "1/3", "2/3", 0.8638]], "relaxed_in": "r²SCAN", "starting_structure": "a calculated one from the Alexandria database"}, "ground_state": {"method": "r²SCAN", "program": "dft", "energy_above_hull_meV_per_atom": 29, "magnetic_order": "none"}, "notes_on_the_results": {"notes": ["The gradients are for atoms at rest. Vzz is the tensor's principal value of largest size, in 10²¹ V/m², and η its asymmetry. C_Q is the size of eQVzz/h, for ⁷⁵As, which has spin 3/2 and Q = +311 mb (Stone, IAEA, INDC(NDS)-0833, 2021). A site's number counts its element's sites in the structure's order. None is given as a value, since a gradient at As didn't settle.", "At As1, Vzz = +0.83 along c (towards a neighbouring Rh) and η = 0, so ⁷⁵As has C_Q = 6.24 MHz and its NQR line at 3.12 MHz. A coarser mesh of k-points changes it by 6%.", "The gradient at As2 didn't settle, since its Vzz of about −0.10 changes by 0.16 on a coarser mesh of k-points.", "By Löwdin's projections, As1's p orbital along the axis of Vzz holds 1.22 electrons, and the two across it 1.20 each on average. These counts move charge from anions to cations, so they compare only between sites with like neighbours, and to about 0.03 electron. In our tests an imbalance of under 0.2 electron followed the gradient poorly.", "Vzz at other sites: Ca1 −0.83, Ca2 −0.42, Ni +1.07, Rh +0.28.", "At another element's site that isn't called unsure, a coarser mesh of k-points may change the gradient by up to a quarter, or by 0.04 × 10²¹ V/m² where it is small."]}, "run_times": {"this_property": ["r²SCAN single point with electric field gradients (11 atoms, 1,215 k-points): 16 s on 16 vCPUs (AMD EPYC).", "r²SCAN single point with electric field gradients (11 atoms, 576 k-points): 25 s on 4 vCPUs (AMD EPYC).", "r²SCAN single point (11 atoms, 576 k-points, spin-polarised): 86 s on 16 vCPUs (AMD EPYC).", "Together these used 29 vCPU-minutes."]}}